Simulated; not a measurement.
{"formula": "C12H12MnN10O2", "space_group": "P2_1/c", "property": "electric field gradients and quadrupole couplings", "method": {"name": "r²SCAN+rVV10", "program": "dft", "known_error": "In our tests on 74 crystals, none a known magnet or with a U, 83 quadrupole couplings lay typically 10% from the measured ones, but small ones can be far off, and in four salts with nearly degenerate d orbitals Fe's Mössbauer splittings were mostly 1.6 to 3 times too large."}, "notes": ["The gradients are for atoms at rest. Vzz is the tensor's principal value of largest size. A coupling is the size of eQVzz/h, for the isotope's tabulated quadrupole moment Q (Stone, IAEA, INDC(NDS)-0833, 2021). A site's number counts its element's sites in the structure's order.", "The gradients are those of the magnetic state, whose order, uneven filling of the orbitals or slight distortion can give a site a gradient or an asymmetry that the structure's symmetry forbids. Where it makes a site's atoms differ, the largest is given. An NQR line leaves out the hyperfine field of that order, which would split it.", "Our tests had no ²H, and no ¹⁴N in a molecule. Where water or a CH₃, NH₃ or NH₄ group turns, a measured coupling is an average, and can be far smaller.", "The remaining notes are on the crystal's structure and ground state.", "Without a U, the gap in r²SCAN+rVV10 of a compound with moments on an open d shell can be several times too narrow.", "r²SCAN+rVV10 can choose the wrong magnetic order, or give one to a crystal that really has none."], "caution": "Some of these results are doubtful; see the notes after them.", "structure": {"cell": {"a": 7.888, "b": 12.92, "c": 7.299, "beta": 99.93}, "sites": [["Mn", "2a", 0, 0, 0], ["C", "4e", 0.0704, 0.2245, 0.9512], ["C", "4e", 0.2168, 0.1773, 0.8858], ["C", "4e", 0.3377, 0.023, 0.8145], ["C", "4e", 0.3476, 0.2343, 0.8282], ["C", "4e", 0.4709, 0.0741, 0.7507], ["C", "4e", 0.477, 0.1816, 0.7601], ["O", "4e", 0.1489, 0.0112, 0.284], ["N", "4e", 0.0358, 0.1752, 0.4627], ["N", "4e", 0.0534, 0.6674, 0.4928], ["N", "4e", 0.113, 0.6716, 0.9731], ["N", "4e", 0.1665, 0.7346, 0.4457], ["N", "4e", 0.214, 0.0731, 0.882], ["H", "4e", 0.1097, 0.0681, 0.3585], ["H", "4e", 0.1469, 0.5527, 0.858], ["H", "4e", 0.3285, 0.5609, 0.3131], ["H", "4e", 0.3456, 0.1819, 0.3354], ["H", "4e", 0.419, 0.7234, 0.7864], ["H", "4e", 0.4297, 0.5303, 0.8003]], "relaxed_in": "r²SCAN+rVV10", "starting_structure": "a measured one from the Crystallography Open Database"}, "values": {"sites": {"Mn": {"Vzz_1e21_V_per_m2": -2.76, "asymmetry": 0.5, "Vzz_axis": "at 41° to its shortest bond (to N)", "isotope": "55Mn", "quadrupole_coupling_size_MHz": 22.0, "highest_NQR_line_MHz": 6.31}, "C1": {"Vzz_1e21_V_per_m2": -1.42, "asymmetry": 0.81}, "C2": {"Vzz_1e21_V_per_m2": 2.19, "asymmetry": 0.85}, "C3": {"Vzz_1e21_V_per_m2": 3.15, "asymmetry": 0.75}, "C4": {"Vzz_1e21_V_per_m2": 2.81, "asymmetry": 0.17}, "C5": {"Vzz_1e21_V_per_m2": 3.21, "asymmetry": 0.1}, "C6": {"Vzz_1e21_V_per_m2": 4.13, "asymmetry": 0.07}, "O": {"Vzz_1e21_V_per_m2": -11.7, "asymmetry": 0.79, "isotope": "17O", "quadrupole_coupling_size_MHz": 7.25, "highest_NQR_line_MHz": 1.98}, "N1": {"Vzz_1e21_V_per_m2": -7.61, "asymmetry": 0.54, "isotope": "14N", "quadrupole_coupling_size_MHz": 3.76, "highest_NQR_line_MHz": 3.33}, "N2": {"Vzz_1e21_V_per_m2": -6.77, "asymmetry": 0.67, "isotope": "14N", "quadrupole_coupling_size_MHz": 3.35, "highest_NQR_line_MHz": 3.07}, "N3": {"Vzz_1e21_V_per_m2": -8.33, "asymmetry": 0.62, "isotope": "14N", "quadrupole_coupling_size_MHz": 4.12, "highest_NQR_line_MHz": 3.72}, "N4": {"Vzz_1e21_V_per_m2": -9.11, "asymmetry": 0.47, "isotope": "14N", "quadrupole_coupling_size_MHz": 4.5, "highest_NQR_line_MHz": 3.91}, "N5": {"Vzz_1e21_V_per_m2": -7.54, "asymmetry": 0.09, "isotope": "14N", "quadrupole_coupling_size_MHz": 3.73, "highest_NQR_line_MHz": 2.88}, "H1": {"Vzz_1e21_V_per_m2": 2.84, "asymmetry": 0.13, "isotope": "2H", "quadrupole_coupling_size_MHz": 0.196, "highest_NQR_line_MHz": 0.154}, "H2": {"Vzz_1e21_V_per_m2": 3.09, "asymmetry": 0.12, "isotope": "2H", "quadrupole_coupling_size_MHz": 0.214, "highest_NQR_line_MHz": 0.167}, "H3": {"Vzz_1e21_V_per_m2": 2.74, "asymmetry": 0.08, "isotope": "2H", "quadrupole_coupling_size_MHz": 0.189, "highest_NQR_line_MHz": 0.146}, "H4": {"Vzz_1e21_V_per_m2": 2.83, "asymmetry": 0.06, "isotope": "2H", "quadrupole_coupling_size_MHz": 0.195, "highest_NQR_line_MHz": 0.15}, "H5": {"Vzz_1e21_V_per_m2": 2.72, "asymmetry": 0.05, "isotope": "2H", "quadrupole_coupling_size_MHz": 0.188, "highest_NQR_line_MHz": 0.143}, "H6": {"Vzz_1e21_V_per_m2": 2.76, "asymmetry": 0.07, "isotope": "2H", "quadrupole_coupling_size_MHz": 0.191, "highest_NQR_line_MHz": 0.146}}}, "ground_state": {"method": "r²SCAN+rVV10", "program": "dft", "energy_above_hull_meV_per_atom": 231, "magnetic_order": "antiferromagnetic", "kind_of_order_is_decided_in_this_method": false}, "notes_on_the_results": {"notes": ["By Löwdin's projections, Mn's d orbitals hold 5.22 electrons, and dxy + dx²−y² − (dxz + dyz)/2 − dz² is −0.01, with z along the axis of Vzz. These counts move charge from anions to cations, so they compare only between sites with like neighbours, and to about 0.03 electron. A positive imbalance makes Vzz more positive, but uneven p orbitals, which aren't counted, often outweigh it.", "Where the asymmetry is near 1, Vzz's sign and axis say little.", "The remaining notes are on the crystal's structure and ground state.", "The magnetic order is undecided, since the lowest states are too close to rank with confidence. The spins lie 7.3 Å or more apart and hardly couple, so they would be paramagnetic at all but the lowest temperatures."]}, "run_times": {"this_property": ["r²SCAN+rVV10 single point with electric field gradients (74 atoms, 60 k-points, spin-polarised): 74 s on 16 vCPUs (AMD EPYC).", "r²SCAN+rVV10 single point (74 atoms, 60 k-points, spin-polarised): 78 s on 16 vCPUs (AMD EPYC).", "Together these used 41 vCPU-minutes."]}}